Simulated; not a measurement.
{"material": "amorphous B₀.₆Zn₀.₄O₀.₇₉N₀.₃₄ on Si", "family": "amorphous insulators on silicon, germanium and other cubic channels", "design": {"channel": "Si", "host": "B", "guest": "Zn", "share": 0.4, "nitrogen": 0.3}, "what": "one cell of amorphous B₀.₆Zn₀.₄O₀.₇₉N₀.₃₄", "formula": "Zn27B41N23O54", "method": "Quenched from the melt with the learned potential PET-MAD, which also gave the vibrations, and relaxed with its cell in r²SCAN (our DFT code). The gap with vibrations is from one snapshot, so its difference from the gap at rest is noisy. A gap is at Γ. It passes over one filled level for every 20 anions, and up to as many empty ones that are spread over fewer than ten atoms. The optical permittivity is from r²SCAN in VASP.", "check_against_measurements": {"summary": "This method failed its check, against internal photoemission from one group on 12 channels and photoemission from seven groups on silicon. Between channels, a change in the insulator's conduction edge over the channel's valence edge was 0.68 eV off (root mean square), where 0.5 was allowed and predicting no change gives 0.70. A change of insulator was 0.69 eV off for electrons, against 0.64, and 0.87 for holes, against 0.92. Without silica, both were about twice as far off as predicting no change. Against internal photoemission, the conduction edges of insulators other than silica lay 0.5 eV too low on silicon, on average, and 0.5 eV too high on germanium. Barriers for holes were 0.7 eV too high on average, and Al₂O₃'s and HfO₂'s on silicon 0.9 to 2.3 eV too high. Nine of the alloy channels weren't compared, SiGe among them. The channel's gap, which the barrier for electrons subtracts, is unchecked, as are the density, the permittivity and the bonds.", "properties": {}}, "caveats": ["By our own rule, a cell is partly crystallised if its cations' strongest Bragg peak is over half a perfect crystal's. Glassy ones have 0.15 to 0.4 of it, and some lie between.", "The hybrid's gaps of these glasses can miss those of real films by about 2 eV either way. Silica's is 9.9 eV against a measured 8.9 (Afanas'ev and Stesmans, 2000)."], "quench_ps": 15.3, "partly_crystallised": false, "density_g_cm3": 3.172, "optical_permittivity_zz": 2.994, "gap_ev": {"r2scan": 3.006, "hse06": 4.054, "dielectric_dependent_pbe0": 5.553, "dielectric_dependent_pbe0_with_vibrations": 5.108}, "cations": {"B": {"anions_around": 2.976, "median_bond_angstrom": 1.4}, "Zn": {"anions_around": 3.593, "median_bond_angstrom": 1.968}}, "largest_force_left_ev_angstrom": 0.099, "structure_from_learned_potential": {"lattice_angstrom": [[12.292, 0.0, 0.0], [0.0, 12.292, 0.0], [0.0, 0.0, 12.292]], "sites_fractional": [["B", 0.605, 0.8467, 0.3894], ["Zn", 0.2983, 0.4116, 0.783], ["N", 0.6799, 0.4012, 0.9766], ["O", 0.0241, 0.7867, 0.4653], ["O", 0.2617, 0.0194, 0.1677], ["N", 0.9335, 0.0626, 0.6242], ["O", 0.738, 0.7236, 0.248], ["O", 0.6872, 0.7751, 0.4313], ["Zn", 0.2902, 0.7319, 0.7086], ["N", 0.482, 0.3963, 0.6177], ["O", 0.32, 0.6335, 0.0248], ["Zn", 0.2652, 0.3061, 0.2907], ["N", 0.8587, 0.6663, 0.4141], ["Zn", 0.7768, 0.7914, 0.6045], ["O", 0.8206, 0.2584, 0.9723], ["O", 0.3358, 0.4408, 0.2649], ["O", 0.7185, 0.1582, 0.1981], ["Zn", 0.575, 0.3185, 0.7167], ["B", 0.5692, 0.2475, 0.4322], ["B", 0.1026, 0.1941, 0.4121], ["Zn", 0.7176, 0.1568, 0.0404], ["O", 0.1784, 0.5407, 0.9409], ["Zn", 0.0238, 0.1223, 0.7329], ["O", 0.1385, 0.3072, 0.0133], ["B", 0.5977, 0.3278, 0.9267], ["N", 0.4145, 0.8091, 0.7442], ["N", 0.8219, 0.6422, 0.6085], ["N", 0.354, 0.5355, 0.8533], ["B", 0.4461, 0.8931, 0.6679], ["Zn", 0.1964, 0.3711, 0.5175], ["B", 0.2825, 0.1185, 0.2098], ["B", 0.9977, 0.0465, 0.3292], ["B", 0.7908, 0.3625, 0.0012], ["N", 0.2301, 0.2779, 0.8389], ["B", 0.1836, 0.5415, 0.6077], ["B", 0.7828, 0.4213, 0.7427], ["O", 0.0998, 0.6483, 0.2368], ["N", 0.8649, 0.8382, 0.3494], ["O", 0.778, 0.9441, 0.5888], ["O", 0.48, 0.5825, 0.707], ["Zn", 0.1282, 0.8921, 0.3828], ["B", 0.9075, 0.6161, 0.8909], ["O", 0.1559, 0.0463, 0.765], ["O", 0.5236, 0.162, 0.6916], ["B", 0.2767, 0.7321, 0.0575], ["O", 0.591, 0.6763, 0.1324], ["B", 0.3046, 0.2114, 0.9036], ["B", 0.2684, 0.9419, 0.5603], ["B", 0.1921, 0.7156, 0.2536], ["Zn", 0.0892, 0.7101, 0.7699], ["O", 0.3609, 0.1337, 0.8499], ["Zn", 0.8083, 0.2011, 0.8126], ["O", 0.1816, 0.9163, 0.6251], ["O", 0.3731, 0.9487, 0.6027], ["B", 0.547, 0.7685, 0.1207], ["B", 0.825, 0.5919, 0.5026], ["N", 0.4997, 0.8032, 0.378], ["B", 0.1634, 0.9354, 0.7371], ["B", 0.4583, 0.5723, 0.8253], ["B", 0.9696, 0.0914, 0.522], ["O", 0.9617, 0.2523, 0.7885], ["B", 0.5517, 0.9496, 0.0321], ["O", 0.7869, 0.4898, 0.4849], ["N", 0.0177, 0.9477, 0.2681], ["Zn", 0.6712, 0.5477, 0.9077], ["O", 0.6225, 0.5691, 0.2945], ["O", 0.055, 0.1639, 0.5109], ["N", 0.2563, 0.755, 0.1684], ["Zn", 0.3917, 0.8594, 0.8902], ["O", 0.5617, 0.3619, 0.43], ["O", 0.5118, 0.1839, 0.4998], ["N", 0.2022, 0.2115, 0.1768], ["O", 0.2149, 0.7491, 0.3606], ["Zn", 0.0864, 0.9743, 0.1211], ["Zn", 0.6333, 0.0352, 0.6965], ["B", 0.7802, 0.743, 0.352], ["B", 0.4591, 0.1728, 0.5998], ["O", 0.1462, 0.5231, 0.5025], ["O", 0.4806, 0.4437, 0.121], ["Zn", 0.5387, 0.6551, 0.395], ["B", 0.1438, 0.3275, 0.9034], ["O", 0.3574, 0.1481, 0.2855], ["Zn", 0.2978, 0.1221, 0.4368], ["O", 0.6985, 0.7125, 0.7349], ["Zn", 0.6454, 0.018, 0.2287], ["B", 0.2867, 0.5701, 0.9401], ["Zn", 0.5549, 0.743, 0.7606], ["B", 0.9713, 0.3613, 0.8049], ["O", 0.7325, 0.3244, 0.7336], ["Zn", 0.3666, 0.8685, 0.3873], ["O", 0.5232, 0.3657, 0.8566], ["O", 0.5062, 0.539, 0.5097], ["Zn", 0.3372, 0.8897, 0.1327], ["B", 0.5167, 0.4224, 0.5111], ["B", 0.851, 0.5277, 0.1154], ["Zn", 0.794, 0.9541, 0.4322], ["O", 0.6451, 0.9507, 0.3631], ["O", 0.7206, 0.5176, 0.7378], ["O", 0.3489, 0.1693, 0.5937], ["Zn", 0.7136, 0.4555, 0.3604], ["B", 0.829, 0.0243, 0.6586], ["Zn", 0.51, 0.1167, 0.8754], ["O", 0.928, 0.0478, 0.4224], ["B", 1.0, 0.6678, 0.1911], ["O", 0.5532, 0.9146, 0.6603], ["B", 0.4851, 0.5125, 0.6252], ["N", 0.0121, 0.6099, 0.8628], ["N", 0.274, 0.8255, 0.981], ["O", 0.634, 0.0119, 0.0735], ["B", 0.0833, 0.5181, 0.8876], ["Zn", 0.6351, 0.4356, 0.1282], ["O", 0.6009, 0.2162, 0.9501], ["O", 0.9619, 0.7737, 0.188], ["N", 0.1783, 0.6518, 0.6474], ["N", 0.1988, 0.258, 0.4211], ["O", 0.8629, 0.4324, 0.0549], ["Zn", 0.1389, 0.6822, 0.488], ["N", 0.158, 0.8477, 0.8105], ["B", 0.1688, 0.863, 0.9316], ["O", 0.7456, 0.5533, 0.1486], ["O", 0.311, 0.2185, 0.0148], ["B", 0.749, 0.6205, 0.6938], ["B", 0.2156, 0.2472, 0.066], ["N", 0.5012, 0.8644, 0.1008], ["N", 0.7706, 0.0659, 0.7489], ["N", 0.2567, 0.9634, 0.4453], ["O", 0.5357, 0.6238, 0.8844], ["B", 0.9445, 0.8542, 0.2639], ["Zn", 0.2645, 0.1517, 0.7217], ["N", 0.0648, 0.4061, 0.859], ["O", 0.5102, 0.9665, 0.9301], ["O", 0.6372, 0.1997, 0.3603], ["O", 0.8113, 0.6268, 0.9226], ["O", 0.088, 0.9049, 0.9887], ["O", 0.9424, 0.583, 0.145], ["O", 0.6998, 0.3466, 0.2465], ["B", 0.6873, 0.239, 0.2664], ["O", 0.889, 0.4324, 0.7745], ["B", 0.9276, 0.7589, 0.4208], ["B", 0.6799, 0.6341, 0.2142], ["B", 0.4085, 0.4458, 0.1926], ["O", 0.0344, 0.1237, 0.1173], ["B", 0.0907, 0.1646, 0.1984], ["N", 0.0607, 0.1443, 0.3134], ["O", 0.2239, 0.4459, 0.652]]}, "structure_after_r2scan": {"lattice_angstrom": [[12.052, 0.196, -0.406], [0.196, 11.907, 0.025], [-0.406, 0.025, 12.4]], "sites_fractional": [["B", 0.5848, 0.8472, 0.3751], ["Zn", 0.3257, 0.4115, 0.8058], ["N", 0.6655, 0.3922, 0.9805], ["O", 0.0191, 0.7886, 0.4619], ["O", 0.4009, 0.0473, 0.1885], ["N", 0.9048, 0.114, 0.5802], ["O", 0.7167, 0.7178, 0.2486], ["O", 0.6724, 0.7766, 0.4273], ["Zn", 0.3037, 0.7222, 0.7139], ["N", 0.4914, 0.3984, 0.6201], ["O", 0.324, 0.6794, 0.0264], ["Zn", 0.278, 0.3237, 0.3098], ["N", 0.8498, 0.6653, 0.4194], ["Zn", 0.751, 0.8058, 0.5891], ["O", 0.8037, 0.2321, 0.9848], ["O", 0.3457, 0.462, 0.2787], ["O", 0.6595, 0.1539, 0.2016], ["Zn", 0.587, 0.3224, 0.7261], ["B", 0.5815, 0.2402, 0.4491], ["B", 0.0974, 0.2091, 0.3913], ["Zn", 0.6921, 0.1418, 0.0503], ["O", 0.1937, 0.547, 0.9661], ["Zn", 0.0018, 0.1375, 0.7033], ["O", 0.1725, 0.3064, 0.0314], ["B", 0.5734, 0.3264, 0.9312], ["N", 0.4185, 0.8198, 0.7554], ["N", 0.8118, 0.6552, 0.611], ["N", 0.3511, 0.5653, 0.8594], ["B", 0.4554, 0.8883, 0.6683], ["Zn", 0.1945, 0.3585, 0.5347], ["B", 0.36, 0.1397, 0.2395], ["B", 0.9885, 0.0547, 0.3054], ["B", 0.7763, 0.3422, 0.0101], ["N", 0.2486, 0.272, 0.8543], ["B", 0.1868, 0.5355, 0.6178], ["B", 0.7954, 0.4255, 0.7495], ["O", 0.0865, 0.6447, 0.2445], ["N", 0.8463, 0.8411, 0.3465], ["O", 0.7745, 0.9604, 0.5635], ["O", 0.4672, 0.5884, 0.7066], ["Zn", 0.1092, 0.8983, 0.3881], ["B", 0.9197, 0.6202, 0.903], ["O", 0.145, 0.0617, 0.7297], ["O", 0.5367, 0.1632, 0.7122], ["B", 0.2576, 0.771, 0.0629], ["O", 0.5741, 0.6585, 0.1203], ["B", 0.3067, 0.1774, 0.9072], ["B", 0.273, 0.9357, 0.5516], ["B", 0.1728, 0.7204, 0.2514], ["Zn", 0.0894, 0.7152, 0.7637], ["O", 0.3544, 0.0945, 0.8496], ["Zn", 0.823, 0.1878, 0.8263], ["O", 0.1937, 0.9075, 0.6202], ["O", 0.3845, 0.9303, 0.5839], ["B", 0.5451, 0.7461, 0.0663], ["B", 0.8165, 0.5958, 0.5104], ["N", 0.4809, 0.7996, 0.355], ["B", 0.1586, 0.9439, 0.7205], ["B", 0.4585, 0.5842, 0.8256], ["B", 0.9396, 0.1364, 0.4792], ["O", 0.979, 0.2486, 0.8127], ["B", 0.5885, 0.9327, 0.9894], ["O", 0.778, 0.4902, 0.4972], ["N", 0.9941, 0.9454, 0.2563], ["Zn", 0.6851, 0.5396, 0.9105], ["O", 0.6064, 0.5572, 0.2883], ["O", 0.0206, 0.2141, 0.4684], ["N", 0.2054, 0.7808, 0.1597], ["Zn", 0.3792, 0.8533, 0.8983], ["O", 0.5571, 0.3573, 0.4349], ["O", 0.5399, 0.1778, 0.5254], ["N", 0.2511, 0.2046, 0.196], ["O", 0.2122, 0.7467, 0.3564], ["Zn", 0.0745, 0.8985, 0.125], ["Zn", 0.673, 0.9817, 0.746], ["B", 0.7631, 0.7423, 0.3527], ["B", 0.4778, 0.1693, 0.6145], ["O", 0.1455, 0.5156, 0.5122], ["O", 0.4604, 0.4224, 0.1203], ["Zn", 0.5194, 0.6481, 0.3838], ["B", 0.1668, 0.3268, 0.9197], ["O", 0.4036, 0.1815, 0.3325], ["Zn", 0.3045, 0.1238, 0.4483], ["O", 0.7108, 0.7274, 0.752], ["Zn", 0.5657, 0.0189, 0.2124], ["B", 0.2931, 0.5978, 0.9522], ["Zn", 0.5695, 0.7621, 0.7934], ["B", 0.9877, 0.3623, 0.8169], ["O", 0.7439, 0.3268, 0.7547], ["Zn", 0.3439, 0.8641, 0.3678], ["O", 0.5014, 0.3707, 0.8514], ["O", 0.494, 0.5428, 0.5088], ["Zn", 0.2931, 0.9907, 0.0787], ["B", 0.5159, 0.4224, 0.5135], ["B", 0.8401, 0.5101, 0.1222], ["Zn", 0.7709, 0.9756, 0.4071], ["O", 0.6187, 0.9525, 0.3459], ["O", 0.7297, 0.5252, 0.7439], ["O", 0.3639, 0.1661, 0.5994], ["Zn", 0.7094, 0.4493, 0.369], ["B", 0.8255, 0.044, 0.6287], ["Zn", 0.5123, 0.1113, 0.8556], ["O", 0.9067, 0.0786, 0.381], ["B", 0.9819, 0.6582, 0.1958], ["O", 0.5654, 0.9053, 0.6604], ["B", 0.4807, 0.5171, 0.6257], ["N", 0.0231, 0.6189, 0.8706], ["N", 0.2534, 0.869, 0.9834], ["O", 0.6361, 0.991, 0.0727], ["B", 0.0981, 0.5247, 0.9045], ["Zn", 0.6219, 0.4214, 0.1319], ["O", 0.5662, 0.216, 0.9628], ["O", 0.9345, 0.766, 0.1868], ["N", 0.1813, 0.6513, 0.6503], ["N", 0.2002, 0.26, 0.4209], ["O", 0.8529, 0.4097, 0.0655], ["Zn", 0.14, 0.6786, 0.4873], ["N", 0.1394, 0.8658, 0.8017], ["B", 0.1383, 0.8823, 0.9191], ["O", 0.7355, 0.54, 0.1525], ["O", 0.3081, 0.1605, 0.0177], ["B", 0.7531, 0.6341, 0.7026], ["B", 0.2426, 0.2279, 0.0801], ["N", 0.52, 0.8369, 0.0065], ["N", 0.8038, 0.0568, 0.7396], ["N", 0.2451, 0.9684, 0.4402], ["O", 0.5481, 0.6217, 0.8834], ["B", 0.9187, 0.853, 0.2602], ["Zn", 0.2678, 0.1595, 0.7169], ["N", 0.0818, 0.4088, 0.8768], ["O", 0.5935, 0.9695, 0.8845], ["O", 0.659, 0.1953, 0.3855], ["O", 0.8249, 0.6175, 0.9394], ["O", 0.0476, 0.893, 0.973], ["O", 0.9338, 0.5651, 0.1527], ["O", 0.6963, 0.3389, 0.2573], ["B", 0.6729, 0.2309, 0.2796], ["O", 0.9072, 0.4359, 0.77], ["B", 0.9165, 0.7609, 0.4211], ["B", 0.6629, 0.6246, 0.2122], ["B", 0.4058, 0.4483, 0.1996], ["O", 0.1525, 0.0455, 0.1372], ["B", 0.1533, 0.1263, 0.2109], ["N", 0.0757, 0.1378, 0.2956], ["O", 0.2318, 0.4371, 0.6677]]}, "run_times": ["r²SCAN and HSE06 on the channel's crystal in our DFT code (8 atoms): 26 s on 16 vCPUs (Intel Xeon).", "melt, quench and vibrations of the glass with PET-MAD, 6 runs (145 atoms): 1,490 to 4,319 s each on 4 vCPUs (AMD EPYC, Intel Xeon).", "r²SCAN relaxation of the glass in our DFT code, 6 runs (145 atoms): 373 to 1,605 s each on 16 vCPUs (AMD EPYC, Intel Xeon).", "levels of the glass in our DFT code, once with HSE06 and twice with dielectric-dependent PBE0, 6 runs (145 atoms): 395 to 650 s each on 16 vCPUs (AMD EPYC, Intel Xeon).", "melt and quench of the insulator on the channel with PET-MAD, 10 runs (262 atoms): 1,441 to 2,461 s each on 16 vCPUs (AMD EPYC).", "r²SCAN relaxation of the stack in our DFT code, 10 runs (262 atoms): 162 to 548 s each on 16 vCPUs (AMD EPYC, Intel Xeon)."]}